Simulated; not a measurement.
{"formula": "TlI", "space_group": "Pm-3m", "property": "relaxed structure and ground state", "method": {"name": "r²SCAN0", "program": "dft", "in_general": "The crystal is relaxed with density functional theory in a plane-wave PAW code, using r²SCAN0, a hybrid of r²SCAN with a quarter of exact exchange, with spin. DFT starts from a learned potential's guess (PET-MAD or PET-OMat) where that lies near the starting structure, and from the starting structure too where the guess goes far. A few collinear magnetic orders are tried wherever a moment survives, and the relaxation keeps the starting symmetry unless such an order lowers it. All this is at 0 K, for perfectly ordered crystals, without zero-point energy, spin–orbit coupling, a Hubbard U or long-range dispersion forces. Here r²SCAN relaxes each crystal first and searches its magnetic orders. r²SCAN0 then relaxes it again on a coarser k-mesh, and its energy is corrected to the usual mesh by the change that r²SCAN shows between the two. In HSE06, where we tested it, that leaves an error of about 2 meV per atom in an insulator, and up to 20 in a metal. Where both functionals give a crystal no moments and a gap of over 0.15 eV, and r²SCAN shows that the coarser mesh displaces its structure, that is corrected in the same way.", "caveats": ["Spin–orbit coupling, which is left out, may narrow this gap. In our tests on 202 insulators with thallium, pooled over methods from PBE and r²SCAN to hybrids and G₀W₀, it took 0.15 eV off the gap in the median, and up to 1.0."]}, "structure": {"cell": {"a": 4.243}, "sites": [["Tl", "1a", 0, 0, 0], ["I", "1b", 0.5, 0.5, 0.5]], "relaxed_in": "r²SCAN0", "starting_structure": "a calculated one from the Materials Project", "before_relaxation": {"space_group": "Pm-3m", "cell": {"a": 4.238}, "sites": [["Tl", "1a", 0, 0, 0], ["I", "1b", 0.5, 0.5, 0.5]]}}, "values": {"volume_Å3_per_atom": 38.18, "density_g_per_cm3": 7.2, "formation_energy_eV_per_atom": -0.799, "band_gap_eV": 3.24, "least_direct_gap_eV": 3.54, "magnetic_order": "none"}, "notes_on_the_results": {"notes": ["Relaxed TlI: space group Pm-3m, 2 atoms in the primitive cell, 38.18 Å³ per atom, 7.20 g/cm³", "Neighbours: Tl has 8 I at 3.67 Å [TlI₈ cube]. I has 8 Tl at 3.67 Å.", "Formation energy: −0.799 eV per atom, from hcp Tl (space group P6_3/mmc) and solid I₂ (space group Cmce).", "Magnetism: no moments.", "r²SCAN had relaxed the crystal to 38.24 Å³ per atom.", "Band gap (r²SCAN0): 3.24 eV, indirect, from a point near k = (0.17, 0.17, 0.17) to R. The least direct gap is 3.54 eV, at X. Spin–orbit coupling, which is left out, may narrow this gap. In our tests on 202 insulators with thallium, pooled over methods from PBE and r²SCAN to hybrids and G₀W₀, it took 0.15 eV off the gap in the median, and up to 1.0. On this structure r²SCAN's gap is 2.07 eV, and its least direct gap is 2.48 eV. Here k is in the reciprocal axes of the conventional cell."]}, "run_times": {"this_calculation": ["r²SCAN single point, 3 runs (2 atoms): from 2 s (500 k-points) to 6 s (108 k-points, spin-polarised) on 4 vCPUs (Intel Xeon), summing to 10 s.", "r²SCAN relaxation, 2 runs (2 atoms, 4 steps): 7 s (500 k-points) and 15 s (108 k-points) on 4 vCPUs (Intel Xeon).", "r²SCAN0 relaxation (2 atoms, 54 k-points, 3 steps): 24 s on 16 vCPUs (Intel Xeon).", "r²SCAN single point with band energies, 3 runs (2 atoms, 108 k-points): from 2 s (bands at 7 k-points) to 6 s (bands at 50 k-points) on 4 vCPUs (Intel Xeon), summing to 11 s.", "r²SCAN0 single point with band energies (2 atoms, 108 k-points, bands at 4 k-points): 9 s on 16 vCPUs (Intel Xeon).", "Together these used 12 vCPU-minutes."]}}